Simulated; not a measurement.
{"formula": "FrFe(CO3)2", "space_group": "R-3", "property": "refractive index and optical absorption", "method": {"name": "r²SCAN+U by independent particles, moved to HSE06's gap, without excitons, local fields, phonons or spin–orbit coupling", "program": "dft", "known_error": "We have no test on magnets, and in our tests on 54 other crystals with direct gaps over 1.2 eV, it missed the refractive index measured below the gap by 3% on average."}, "notes": ["In a magnet one shift for all transitions is crude, and those within an ion's own shell, which colour many such crystals, are missing.", "The onsets share the error of HSE06's gap. In our tests on 44 magnetic insulators of 3d metals, HSE06 missed the measured gap, mostly an edge of absorption, by 0.7 eV on average, and was usually too wide.", "The remaining notes are on the crystal's structure and ground state.", "Nearly all the compounds of Fr from which the hull is built are copies of like elements' compounds, so a missing competing phase is likelier than usual.", "In our tests on oxides, the gap in r²SCAN with a U missed measured ones by 0.5 eV on average, and was about as often too wide as too narrow.", "r²SCAN+U can choose the wrong magnetic order, or give one to a crystal that really has none."], "caution": "Some of these results are doubtful; see the notes after them.", "values": {"refractive_index_at_long_wavelengths": 1.76, "electronic_permittivity": 3.08, "refractive_index_at_589_nm": 1.8, "refractive_index_at_589_nm_by_polarisation": {"across c": 1.87, "along c": 1.65}, "birefringence_at_long_wavelengths": 0.198, "birefringence_at_589_nm": 0.224, "abbe_number": 19, "onset_of_direct_absorption_at_1_per_μm_eV": 3.6, "onset_above_band_gap_eV": 0.08, "onset_of_direct_absorption_at_10_per_μm_eV": 3.72, "direct_absorption_at_589_nm_per_μm": 0, "efficiency_of_an_ideal_solar_cell_0.5_μm_thick_by_direct_absorption_percent": 0.9}, "structure": {"cell": {"a": 4.879, "c": 21.097}, "sites": [["Fr", "3a", 0, 0, 0], ["Fe", "3b", 0, 0, 0.5], ["C", "6c", 0, 0, 0.2196], ["O", "18f", 0.0453, 0.4389, 0.8883]], "relaxed_in": "r²SCAN+U (U = 2.5 eV on Fe)", "starting_structure": "a guess, made by putting other elements into a structure that a learned potential had relaxed, and scaling its cell"}, "ground_state": {"method": "r²SCAN+U", "program": "dft", "energy_above_hull_meV_per_atom": 0, "magnetic_order": "antiferromagnetic"}, "notes_on_the_results": {"notes": ["Every transition is moved up by 1.11 eV, which makes the least direct gap 3.59 eV, as in HSE06. The band gap in HSE06 is 3.51 eV, and without phonons nothing is absorbed between the two.", "The transition across r²SCAN+U's least direct gap is weak: its Kane energy 2|p|²/m is 0.09 eV, as a mean over polarisations (0.13 across c and 0.02 along c). No transition at that point up to 3.0 eV higher has a mean Kane energy of 1 eV.", "Some polarisation reaches 1 per μm at 3.59 eV, and at 3.69 eV all of them do, a spread of 0.10 eV. By axis, it is first reached at 3.59 eV across c and 3.61 eV along c.", "Up to 11 eV, the mean ε₂, smoothed by 0.1 eV, has 5 peaks, of which the lowest in energy and the most prominent are 2.0 at 3.9 eV, 2.1 at 5.7 eV, 0.96 at 6.9 eV and 2.6 at 9.1 eV.", "The order of its spins splits polarisations that the given structure makes alike, so the spread of the onsets is unsure, and the birefringence may owe something to that order.", "The remaining notes are on the crystal's structure and ground state.", "A non-collinear magnetic order, of which none was calculated, is likely to be lower."]}, "run_times": {"this_property": ["HSE06 single point with band energies (20 atoms, 30 k-points, bands at 8 k-points, spin-polarised): 63 s on 32 vCPUs (Intel Xeon).", "r²SCAN+U single point with independent-particle optics, 2 runs (20 atoms, 128 k-points, spin-polarised): 3.0 min (1 k-point for the optics, 39 empty bands) and 19 min (72 empty bands, k·p interpolation between the k-points) on 16 vCPUs (Intel Xeon).", "Together these used 6.4 vCPU-hours."]}}